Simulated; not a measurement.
{"formula": "C5H8ClN3", "space_group": "C2/m", "property": "dielectric response", "method": {"name": "r²SCAN perturbation theory for the field, and r²SCAN+rVV10 finite displacements for the vibrations, at 0 K", "program": "dft"}, "notes": ["Harmonic stretches of bonds to H lie several per cent above the real ones.", "Any group that turns in the real crystal, and would add to the static permittivity, is held here in one orientation.", "The indices and the reflectance, at normal incidence, hold well below the gap and above the vibrations, and the polarisability is by Clausius and Mossotti's relation. A single permittivity is a mean over directions, and the single index and the reflectance follow from the mean electronic permittivity. The principal indices are listed lowest first, and the birefringence is their spread.", "Tensors have x along a and y in the plane of a and b, and a Born tensor is that of the atom at its site's listed position, with a row for each direction of the field. An element's sites are numbered in the structure's order.", "The listed frequencies are harmonic, at Γ and transverse, with each degenerate set given once. Stability away from Γ wasn't calculated.", "The remaining notes are on the crystal's structure and ground state.", "In a crystal of molecules, the gap in r²SCAN+rVV10 was typically 35 to 45% narrower than by G₀W₀ in our tests."], "structure": {"cell": {"a": 10.729, "b": 9.035, "c": 6.634, "beta": 96.8}, "sites": [["C", "4i", 0.2082, 0, 0.349], ["C", "8j", 0.0171, 0.1326, 0.2577], ["C", "8j", 0.1458, 0.1339, 0.3191], ["H", "4i", 0.1398, 0, 0.8083], ["H", "4i", 0.3083, 0, 0.3968], ["H", "8j", 0.0032, 0.3498, 0.7986], ["H", "8j", 0.1374, 0.2501, 0.857], ["H", "8j", 0.1927, 0.2396, 0.3398], ["N", "4i", 0.0429, 0, 0.7687], ["N", "8j", 0.0523, 0.2566, 0.7736], ["Cl", "4i", 0.331, 0, 0.8763]], "relaxed_in": "r²SCAN+rVV10", "starting_structure": "a measured one from the Crystallography Open Database"}, "values": {"static_permittivity": 4.97, "electronic_permittivity": 2.95, "ionic_permittivity": 2.02, "refractive_index": 1.72, "principal_refractive_indices": [1.514, 1.785, 1.837], "birefringence": 0.323, "reflectance_below_the_gap": 0.07, "electronic_polarisability_Å3_per_formula_unit": 15.0, "static_permittivity_tensor": [[5.5, 0, -0.13], [0, 5.99, 0], [-0.13, 0, 3.44]], "electronic_permittivity_tensor": [[3.13, 0, 0.22], [0, 3.37, 0], [0.22, 0, 2.35]], "born_charges_e": [{"site": "C1", "mean": 0.59, "tensor": [[0.36, 0, 0.11], [0, 1.31, 0], [0.13, 0, 0.08]]}, {"site": "C2", "mean": 1.12, "tensor": [[1.29, -0.51, 0.28], [-1.17, 1.65, -0.36], [0.31, -0.23, 0.41]]}, {"site": "C3", "mean": -0.63, "tensor": [[-0.79, 0.08, -0.14], [1.01, -0.7, 0.42], [-0.14, 0.08, -0.4]]}, {"site": "H1", "mean": 0.66, "tensor": [[1.53, 0, 0.31], [0, 0.06, 0], [0.26, 0, 0.39]]}, {"site": "H2", "mean": 0.13, "tensor": [[-0.01, 0, -0.07], [0, 0.24, 0], [-0.06, 0, 0.17]]}, {"site": "H3", "mean": 0.52, "tensor": [[0.49, -0.22, -0.14], [-0.33, 0.78, -0.05], [-0.06, 0.1, 0.3]]}, {"site": "H4", "mean": 0.4, "tensor": [[0.52, 0.1, -0.16], [0.26, 0.34, -0.06], [-0.01, 0.06, 0.35]]}, {"site": "H5", "mean": 0.17, "tensor": [[0.13, 0.02, -0.01], [0.06, 0.12, -0.05], [-0.01, -0.04, 0.24]]}, {"site": "N1", "mean": -0.86, "tensor": [[-1.17, 0, -0.28], [0, -1.07, 0], [-0.23, 0, -0.33]]}, {"site": "N2", "mean": -1.16, "tensor": [[-1.14, -0.65, 0.19], [-0.85, -1.77, -0.01], [-0.08, -0.31, -0.58]]}, {"site": "Cl", "mean": -1.35, "tensor": [[-1.71, 0, -0.09], [0, -1.39, 0], [-0.11, 0, -0.95]]}], "infrared_active_frequencies_cm-1": [74, 109, 125, 141, 160, 168, 220, 230, 327, 438, 459, 487, 495, 551, 568, 641, 673, 679, 740, 778, 807, 857, 872, 999, 1004, 1008, 1068, 1137, 1139, 1187, 1329, 1385, 1424, 1426, 1512, 1583, 1612, 1637, 1669, 1688, 2974, 3178, 3210, 3211, 3416, 3431, 3582, 3584], "permittivity_that_each_adds": [0.3, 0.2, 0.2, 0.01, 0.48, 0.13, 0.0, 0.01, 0.02, 0.05, 0.0, 0.13, 0.06, 0.0, 0.03, 0.11, 0.01, 0.09, 0.0, 0.01, 0.02, 0.0, 0.01, 0.0, 0.0, 0.0, 0.0, 0.0, 0.01, 0.0, 0.0, 0.0, 0.01, 0.0, 0.0, 0.0, 0.01, 0.0, 0.02, 0.03, 0.03, 0.0, 0.0, 0.0, 0.01, 0.0, 0.0, 0.0], "other_optical_frequencies_cm-1": [50, 66, 87, 95, 107, 130, 132, 148, 175, 237, 255, 331, 447, 458, 482, 503, 548, 574, 613, 672, 712, 751, 791, 821, 875, 879, 1001, 1004, 1009, 1068, 1137, 1139, 1190, 1324, 1382, 1419, 1424, 1526, 1586, 1607, 1609, 1668, 1671, 2978, 3179, 3211, 3212, 3415, 3437, 3588, 3588], "highest_polar_longitudinal_frequency_cm-1": 3592}, "ground_state": {"method": "r²SCAN+rVV10", "program": "dft", "energy_above_hull_meV_per_atom": 117, "magnetic_order": "none"}, "notes_on_the_results": {"notes": ["Of the 2.02 that the ions add to the mean permittivity, 0.48 comes from the vibration at 160 cm⁻¹ (kinetic energy 75% Cl, 12% C and 10% N), 0.30 from that at 74 cm⁻¹ (50% N, 28% C and 16% H) and 0.20 from that at 125 cm⁻¹ (55% Cl, 27% C and 13% N). The polar vibrations' mean frequency, weighted by what each adds and taken over inverse squares, is 135 cm⁻¹.", "The lowest optical vibration's kinetic energy is 49% N, 33% C and 10% Cl, and the highest one's 92% H.", "The structure's symmetry forbids piezoelectricity."], "on_the_method": {"known_error": "In our tests against measurements, in r²SCAN, electronic permittivities of main-group and closed-shell compounds were typically 4% too high (65 crystals), and static ones under 20 were 4% off (85, mostly measured at room temperature), but no tested crystal was molecular or hydrogen-bonded."}}, "run_times": {"this_property": ["r²SCAN+rVV10 finite-difference Γ-point phonons with their ground state (34 atoms, 30 k-points): 5.1 min on 16 vCPUs (Intel Xeon).", "r²SCAN DFPT permittivity and Born charges with their ground state (34 atoms, 30 k-points, further k-points of its own for the field's response): 20 s on 16 vCPUs (Intel Xeon).", "Together these used 87 vCPU-minutes."]}}